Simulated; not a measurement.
{"formula": "Sc5Ni4Pd", "space_group": "P4/mmm", "property": "electric field gradients and quadrupole couplings", "method": {"name": "r²SCAN", "program": "our DFT code", "known_error": "In our tests on 74 crystals, 83 quadrupole couplings of various elements lay typically 10% from the measured ones, and within 25% four times in five, though small ones can be far off."}, "notes": ["The gradients are for atoms at rest. Vzz is the tensor's principal value of largest size. A coupling is the size of eQVzz/h, for the isotope's tabulated quadrupole moment Q (Stone, IAEA, INDC(NDS)-0833, 2021). A site's number counts its element's sites in the structure's order.", "The gradient at Pd is what is left of large parts that cancel. In our repeats of gradients over 0.3 × 10²¹ V/m² that passed our other checks, our DFT code's and VASP's sizes differed by over a quarter at 3 of 36 sites of Pd and 12 of 55 of Pt."], "caution": "Some of these results are doubtful; see the notes after them.", "structure": {"cell": {"a": 3.168, "c": 15.981}, "sites": [["Sc", "1a", 0, 0, 0], ["Sc", "2g", 0, 0, 0.1957], ["Sc", "2g", 0, 0, 0.3913], ["Ni", "2h", 0.5, 0.5, 0.0975], ["Ni", "2h", 0.5, 0.5, 0.2941], ["Pd", "1d", 0.5, 0.5, 0.5]], "relaxed_in": "r²SCAN", "starting_structure": "a calculated one from the Alexandria database"}, "values": {"sites": {"Sc1": {"Vzz_1e21_V_per_m2": 0.33, "asymmetry": 0.0, "Vzz_axis": "along c", "isotope": "45Sc", "quadrupole_coupling_size_MHz": 1.74, "highest_NQR_line_MHz": 0.372}, "Sc2": {"Vzz_1e21_V_per_m2": 0.15, "asymmetry": 0.0, "Vzz_axis": "along c", "isotope": "45Sc", "quadrupole_coupling_size_MHz": 0.772, "highest_NQR_line_MHz": 0.165}, "Sc3": {"Vzz_1e21_V_per_m2": -0.39, "asymmetry": 0.0, "Vzz_axis": "along c", "isotope": "45Sc", "quadrupole_coupling_size_MHz": 2.05, "highest_NQR_line_MHz": 0.439}, "Ni1": {"Vzz_1e21_V_per_m2": null}, "Ni2": {"Vzz_1e21_V_per_m2": 0.43, "asymmetry": 0.0, "isotope": "61Ni", "quadrupole_coupling_size_MHz": 1.7, "highest_NQR_line_MHz": 0.849}, "Pd": {"Vzz_1e21_V_per_m2": -0.81, "asymmetry": 0.0, "isotope": "105Pd", "quadrupole_coupling_size_MHz": 12.9, "highest_NQR_line_MHz": 3.87}}}, "ground_state": {"method": "r²SCAN", "program": "our DFT code", "energy_above_hull_meV_per_atom": 2, "magnetic_order": "none"}, "notes_on_the_results": {"notes": ["In 10²¹ V/m², Vzz comes out as −0.01 (asymmetry 0.00) at Ni1. That isn't given as a value, since it changes much with the k-points.", "At Sc2, a coarser mesh of k-points changes the gradient by 17%.", "The gradient at Ni2 is less sure than the known error says. In our repeats of gradients over 0.3 × 10²¹ V/m² that passed our other checks, our DFT code's and VASP's sizes differed by over a quarter at 17 of 48 sites of Ni and 12 of 44 of Ir, against 4% of all others.", "At Ni2 and Pd, a coarser mesh of k-points may change the gradient by up to a quarter, or by 0.04 × 10²¹ V/m² where it is small."]}, "run_times": {"this_property": ["Our DFT code, r²SCAN single point with electric field gradients (10 atoms, 2,592 k-points): 22 s on 16 vCPUs (AMD EPYC).", "Our DFT code, r²SCAN single point with electric field gradients (10 atoms, 1,176 k-points): 33 s on 4 vCPUs (AMD EPYC).", "Together these used 8.1 vCPU-minutes."]}}